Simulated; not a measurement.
{"formula": "Ba2Nd2Cu2Ti2O11", "space_group": "P4/mmm", "property": "magnetic ground state among collinear orders", "method": {"name": "r²SCAN+U (U = 3 eV on Cu and 1.4 eV on Ti)", "program": "our DFT code", "known_error": "It can choose the wrong order, or give one to a crystal that really has none, and on three antiferromagnets of divalent Cu in our tests, r²SCAN with a U made the strongest coupling 1.3 to 1.9 times the measured one. Its competing phases and elements may have used one too. Put on one zero, their energies agreed within 0.13 meV per atom in nine of ten, but about one magnetic run in fifty ended in another state."}, "notes": ["The moments are spins alone, and a site's is that within a sphere whose radius is about 0.4 of its atom's shortest bond.", "Nd is calculated as trivalent, with its 4f electrons held in the core, so their moment and levels are left out. Its PAW file is pslibrary's, regenerated with an added f projector that was set by agreement with VASP.", "In our tests on ten oxides and oxychlorides of divalent Cu, the gap in r²SCAN with a U missed measured ones by 0.4 eV on average, and was from 1.0 too narrow to 0.4 too wide."], "caution": "Some of these results are doubtful; see the notes after them.", "values": {"magnetic_order_without_4f_moments": "antiferromagnetic", "kind_of_order_is_decided_in_this_method": true, "net_moment_without_4f_moments_μB_per_formula_unit": 0.0, "site_moments_without_4f_moments_μB": {"Cu": [0.59, -0.59]}, "list_of_orders": [{"order": "the ground state's order (spins opposed in all of the Cu–Cu pairs at 3.48 Å, all at 3.92 Å and all at 12.33 Å)", "energy_meV_per_magnetic_atom": -163}, {"order": "spins opposed in none of the Cu–Cu pairs at 3.48 Å, all at 3.92 Å and all at 12.33 Å", "energy_meV_per_magnetic_atom": -160}, {"order": "spins opposed in none of the Cu–Cu pairs at 3.48 Å, all at 3.92 Å and none at 12.33 Å", "energy_meV_per_magnetic_atom": -160}, {"order": "spins opposed in all of the Cu–Cu pairs at 3.48 Å, half at 3.92 Å and all at 12.33 Å", "energy_meV_per_magnetic_atom": -85}, {"order": "parallel spins", "energy_meV_per_magnetic_atom": 0}]}, "structure": {"cell": {"a": 3.914, "c": 15.818}, "sites": [["Ba", "2g", 0, 0, 0.2671], ["Nd", "1a", 0, 0, 0], ["Nd", "1b", 0, 0, 0.5], ["Cu", "2h", 0.5, 0.5, 0.3914], ["Ti", "2h", 0.5, 0.5, 0.1263], ["O", "1c", 0.5, 0.5, 0], ["O", "2h", 0.5, 0.5, 0.2431], ["O", "4i", 0, 0.5, 0.1132], ["O", "4i", 0, 0.5, 0.4035]], "relaxed_in": "r²SCAN+U (U = 3 eV on Cu and 1.4 eV on Ti)", "starting_structure": "a measured one from the Crystallography Open Database"}, "ground_state": {"method": "r²SCAN+U", "program": "our DFT code", "energy_above_hull_meV_per_atom": 0}, "notes_on_the_results": {"notes": ["By their coarse meshes of k-points, the list's energies can be several meV off.", "Spins are opposed in all of the Cu–Cu pairs at 3.44 Å and in all at 3.91 Å. The spins form (112) layers 1.1 to 1.5 Å apart, two up and two down. The pairs that O bridges at over 140° are Cu–O–Cu at 3.91 Å (169°), all opposed.", "This is the lowest state found from 12 collinear starts. The list's distances and energies, per Cu, are from rougher runs with fewer k-points, on the structure relaxed from parallel spins. With the two compared states relaxed and with the full k-points, this state lies 168 meV per Cu below parallel spins. The list leaves out further states, from −83 up. In the list, the state at 0 is a metal.", "The electrons with a U may settle in several states, and this is the lowest that a search found in this cell."]}}